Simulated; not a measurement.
{"formula": "Cu3AlSe4", "space_group": "I-42m", "property": "surface energy and work function", "of": {"face": "(1 1 2)", "terminations": ["4 Se, with Cu3Al at 0.80 Å beneath it as cut", "Cu3Al, with 4 Se at 0.80 Å beneath it as cut"]}, "method": {"name": "r²SCAN on a slab", "program": "dft", "known_error": "In our r²SCAN tests, work functions were 0.2 eV too low on average and up to 0.7 (37 faces of 16 crystals), and five elements' mean surface energies within 21% of measurement; compounds' are untested."}, "notes": ["The surface stress is rough: in our test on one face of a metal, it went from 0.8 to 1.9 N/m with the mesh and the thickness.", "The cut breaks 5.7 Cu–Se (2.38 Å) and 1.9 Al–Se (2.40 Å) bonds per nm², for the two new faces together.", "The slab's two sides differ, so its energy and stress are their means, and any pair of numbers is in the order of the terminations.", "The slab is bare and stoichiometric. A learned potential (PET-OMat) chose its cut and starting positions, from which r²SCAN relaxed it, with its middle held. A reconstruction may have been missed, and no other thickness was tried."], "caution": "Some of these results are doubtful; see the notes after them.", "values": {"mean_surface_energy_J_per_m2": 0.48, "work_function_eV": [6.17, 5.34], "mean_tensile_surface_stress_averaged_over_directions_N_per_m": 0.1, "outer_atoms_move_out_from_slab_middle_A": [{"Se": {"least": -0.21, "greatest": 0.02}}, {"Cu": {"least": -1.13, "greatest": -1.01}, "Al": -1.73}]}, "structure": {"cell": {"a": 5.489, "c": 11.127}, "sites": [["Cu", "2a", 0, 0, 0], ["Cu", "4d", 0, 0.5, 0.25], ["Al", "2b", 0, 0, 0.5], ["Se", "8i", 0.2482, 0.2482, 0.1256]], "relaxed_in": "r²SCAN", "starting_structure": "a calculated one from the Alexandria database", "slab": {"atoms": 32, "thickness_A": 12.7, "surface_cell": {"a": 6.78, "b": 7.76, "gamma": 90.0}}}, "ground_state": {"method": "r²SCAN", "program": "dft", "energy_above_hull_meV_per_atom": 3, "magnetic_order": "none"}, "notes_on_the_results": {"notes": ["Relaxing forms new Cu–Al bonds of 2.65 Å.", "It moves Al atoms by up to 1.7 Å, so the values are of a face that has rearranged, and may no longer end as it was cut."]}, "run_times": {"this_property": ["The learned potential PET-OMat, first guess at the structure, which DFT may not use (8 atoms): 9 s on 4 vCPUs (Intel Xeon).", "The learned potential PET-OMat, screening and relaxations of candidate slabs, 3 runs (at most 112 atoms): from 31 s (1 face) to 3.4 min (13 faces) on 16 vCPUs (Intel Xeon), summing to 4.7 min.", "r²SCAN relaxation in a fixed cell, 2 runs (cell with vacuum, 4 steps): 2.0 min (24 atoms, 49 k-points) and 2.1 min (32 atoms, 30 k-points) on 4 vCPUs (Intel Xeon).", "r²SCAN single point, 4 runs: from 68 s (8 atoms, 1,176 k-points) to 6.5 min (32 atoms, 56 k-points, cell with vacuum) on 4 vCPUs, summing to 11 min.", "r²SCAN relaxation in a fixed cell, 2 runs (cell with vacuum): 54 s (24 atoms, 42 k-points, 5 steps) and 2.5 min (48 atoms, 21 k-points, 10 steps) on 16 vCPUs (AMD EPYC).", "r²SCAN single point, 3 runs: from 42 s (16 atoms, 700 k-points) to 1.9 min (48 atoms, 50 k-points, cell with vacuum) on 16 vCPUs, summing to 4.4 min.", "r²SCAN single point (8 atoms, 1,120 k-points): 3.1 min on 4 vCPUs (Intel Xeon).", "Together these used 4.6 vCPU-hours.", "These runs were for 4 cuts of its faces together."]}}